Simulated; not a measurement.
{"formula": "Rb3Ca2PuO6", "space_group": "C2/m", "property": "magnetic ordering temperature, exchange couplings and magnons", "method": {"name": "r²SCAN+U (U = 1 eV on Pu) fit to collinear orders' energies, with a classical Monte Carlo", "program": "The DFT code and UppASD 6.0.2", "known_error": "Our tests had too few crystals with such spins to give its error."}, "notes": ["These values belong to the calculated collinear order, which may well not be the real one, and another order would have others.", "The couplings are from the energies of collinear orders, with the relaxed crystal held. 10 runs were made, in cells of up to 24 atoms. The k-meshes have 24 to 32 points.", "The Curie–Weiss temperature is much rougher than an ordering temperature, and can have the wrong sign where couplings compete.", "With the same couplings, quantum spins S would have mean-field and Curie–Weiss temperatures (S + 1)/S times as large as these classical ones.", "With a U the couplings and magnons may still be too strong. Classical spins order too low, which can hide that in the temperature.", "The remaining notes are on the crystal's structure and ground state.", "r²SCAN+U can choose the wrong magnetic order, or give one to a crystal that really has none."], "caution": "Some of these results are doubtful; see the notes after them.", "values": {"curie_temperature_K": null}, "structure": {"cell": {"a": 6.054, "b": 10.48, "c": 6.774, "beta": 107.25}, "sites": [["Rb", "2a", 0, 0, 0], ["Rb", "4g", 0, 0.3275, 0], ["Ca", "4h", 0, 0.1664, 0.5], ["Pu", "2d", 0, 0.5, 0.5], ["O", "4i", 0.2564, 0, 0.6806], ["O", "8j", 0.2116, 0.348, 0.678]], "relaxed_in": "r²SCAN+U (U = 1 eV on Pu)", "starting_structure": "a calculated one from the Alexandria database"}, "ground_state": {"method": "r²SCAN+U", "program": "dft", "energy_above_hull_meV_per_atom": 0, "magnetic_order": "ferromagnetic", "kind_of_order_is_decided_in_this_method": false}, "notes_on_the_results": {"notes": ["Because of the f moments of Pu, none of the figures below is given as a value.", "They are fitted to E = −Σ J e·e over pairs of unit vectors, so a positive J favours parallel spins. There are 5 couplings, out to 8.4 Å, which take in those of longer bonds. They have as many terms as there are energies, so nothing tests the fit. The spins are Pu 3.0 μB, by the orders' net moments. Spin–orbit coupling is left out, and the functional describes the f moments of Pu badly, so what follows may be far from the truth. One of the orders lies 0.28 meV per spin below the calculated order.", "The chief couplings in meV, each with the first atom's number of such neighbours: Pu–Pu −0.05 (6 at 6.05 Å), 0.00 (2 at 6.77 Å), −0.03 (2 at 7.63 Å), +0.01 (4 at 8.39 Å).", "All of one atom's couplings add up to: Pu −0.33 meV.", "Cooled in UppASD, the model ends in a spiral with a period of about 8.3 Å, 0.30 meV per spin below this order. In that state the Pu–Pu pairs at 6.05 Å that are parallel in this order have a mean cosine of −0.48, and the Pu–Pu pairs at 7.63 Å that are parallel in this order have a mean cosine of −0.90.", "In a classical Monte Carlo (UppASD) the cooled state orders at 0.62 K, against 1.00 K in mean field. That state isn't the collinear order that was calculated. The Curie–Weiss temperature is −1.3 K for these classical spins.", "The remaining notes are on the crystal's structure and ground state.", "The ground state's moments on plutonium are the spins alone, without the orbital moments that spin–orbit coupling brings. The real moments on plutonium, and their order, may be quite different, or they may vanish.", "The magnetic order is undecided, since the lowest states are too close to rank with confidence.", "The gap depends on the order: in r²SCAN+U and on the same k-points, another state, with opposed spins and no net moment, has a gap that is 0.07 eV wider."]}, "run_times": {"this_property": ["r²SCAN+U single point, 8 runs (24 atoms, spin-polarised): from 25 s (32 k-points) to 56 s (24 k-points) on 16 vCPUs (Intel Xeon), summing to 4.9 min.", "r²SCAN+U single point, 2 runs (24 atoms, 24 k-points, spin-polarised): 89 to 97 s each on 4 vCPUs (Intel Xeon).", "UppASD, classical Heisenberg Monte Carlo temperature scan with the model's ground state (1 spin and 7 couplings per cell, supercells of some thousands of spins): 42 s on 16 vCPUs (AMD EPYC).", "Together these used 1.7 vCPU-hours."]}}